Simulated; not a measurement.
{"formula": "Li2AcRhH8", "space_group": "P-3m1", "property": "band gap under pressure", "method": {"name": "r²SCAN, from cells of slightly less and more volume with the shape and atoms relaxed, at 0 K", "program": "dft", "known_error": "In our tests of r²SCAN on nine mostly stiff crystals without moments, the gap's dE/d ln V was on average 1.0 eV from the measured one and its dE/dP 7 meV per GPa, though a soft crystal's error per GPa can be many times that."}, "notes": ["The slopes leave out spin–orbit coupling, which can change them.", "The remaining notes are on the crystal's structure and ground state.", "The gap in r²SCAN is typically 20 to 30% too narrow, by our tests."], "caution": "Some of these results are doubtful; see the notes after them.", "structure": {"cell": {"a": 4.588, "c": 6.521}, "sites": [["Li", "2d", "1/3", "2/3", 0.3968], ["Ac", "1a", 0, 0, 0], ["Rh", "1b", 0, 0, 0.5], ["H", "2d", "1/3", "2/3", 0.0694], ["H", "6i", 0.167, 0.833, 0.6484]], "relaxed_in": "r²SCAN", "starting_structure": "a calculated one from the Alexandria database"}, "values": {"gap_slope_with_pressure_meV_per_GPa": 13.4, "gap_slope_with_log_volume_eV": -0.69, "least_direct_gap_slope_with_log_volume_eV": 2.27, "hydrostatic_bulk_modulus_GPa": 51.3}, "ground_state": {"method": "r²SCAN", "program": "dft", "energy_above_hull_meV_per_atom": 0, "band_gap_eV": 2.36, "band_gap_with_spin_orbit_eV": 2.36, "magnetic_order": "none"}, "notes_on_the_results": {"notes": ["With 2% less and more volume (steps of 0.02 in ln V), and the shape and atoms relaxed, the pressure changes by +1.07 and −0.98 GPa, which is a bulk modulus of 51.3 GPa. Each 1% of volume changes a by 0.37% and c by 0.25%.", "The r²SCAN gap changes by +12 meV when squeezed and by −15 meV when stretched, so dE/d ln V is −0.69 eV and dE/dP is 13.4 meV per GPa.", "The least direct gap changes by −46 meV when squeezed and by +44 meV when stretched, so its dE/d ln V is 2.27 eV and its dE/dP is −44.1 meV per GPa.", "A slope of under 1 eV in the volume is within the method's error, so even its sign is unsure."]}, "run_times": {"this_property": ["r²SCAN relaxation in a fixed cell, 5 runs (12 atoms, 384 k-points): from 8 s (1 step) to 24 s (6 steps) on 16 vCPUs (Intel Xeon), summing to 76 s.", "r²SCAN single point with band energies, 3 runs (12 atoms, 100 k-points, bands at 46 k-points): 11 to 12 s each on 4 vCPUs (Intel Xeon), summing to 34 s.", "Together these used 23 vCPU-minutes."]}}